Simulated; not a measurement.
{"material": "amorphous SiO₂/largely crystalline HfO₂ with an oxide layer of 75% La and 25% Sn", "family": "dipole layers between amorphous silica and largely crystalline hafnia", "design": {"dopant": "Sn", "codopant": "La", "share": 75}, "added_cations_1e14_per_cm2": {"La": 5.44, "Sn": 1.81}, "method": "Learned potentials made this structure. NEP89 quenched the two films, and PET-MAD relaxed them, and then, with every mass set to 25 u, melted the middle of the stack at 5000 K, held it at 3200 K for 4.5 ps, cooled it to 1400 K in 9 ps and then to 100 K, and relaxed it. r²SCAN at 500 eV (PAW, Γ point, dipole correction) then relaxed it for up to 12 steps, towards 0.12 eV/Å. Atoms tagged 0 stayed where the potentials put them, and those tagged 2 moved as one body. The undoped stacks' and crystalline oxides' values were calculated beforehand in the DFT code, with the same PAW files. A threshold shift is the vacuum step of a blank, which is the same stack with a layer of HfO₂, less this stack's.", "check_against_measurements": "This method missed its check: for six elements, differences between mean shifts were 0.32 V off, where 0.25 was allowed and predicting no change gives 0.44. That supports a large change's direction, and not its size. The other quantities are unchecked. No measured shift was compared for Sn.", "limits": "There is no silicon channel, gate metal or fixed charge, and the layer was put at the interface by hand. The potentials have no explicit long-range electrostatics. PET-MAD's energies favour large dipoles more than r²SCAN's do, so it probably exaggerates differences between layers. The slab's free faces can set its gap. The melt's height is fixed by an assumed volume for each oxide, which the added thickness mostly repeats.", "note": "This is one small glass. Its step scatters from glass to glass by 0.6 to 1.2 V, depending on the layer, so only the mean of many is a prediction. A state's shares are as the DFT code divides it among the atoms, and another division would give other shares.", "zero_of_the_shifts": "The blank only adds HfO₂ to HfO₂, which should shift nothing, yet its vacuum step lies 0.26 ± 0.05 V from that of the stack with no layer, for an unknown cause. So the zero of these shifts is unsure by about that much, and those from the blank were mostly more negative than the measured ones.", "threshold_shift_of_all_cells_V": {"mean": -0.511, "standard_error": 0.065, "cells": 123, "mean_from_the_stack_with_no_layer": -0.237}, "r2SCAN": {"vacuum_step_hafnia_less_silica_eV": -0.859, "slab_gap_eV": 4.205, "highest_filled_state_shares": {"O": 0.94, "Si": 0.0, "Hf": 0.01, "La": 0.04, "Sn": 0.01}, "lowest_empty_state_shares": {"O": 0.5, "Si": 0.01, "Hf": 0.22, "La": 0.16, "Sn": 0.12}, "threshold_shift_V": -1.085, "largest_force_left_eV_per_angstrom": 0.095, "dopants": {"La": {"effective_coordination_number": 5.07, "oxygen_bond_angstrom": 2.418, "share_of_its_oxygens_on_Si": 0.54, "share_of_its_oxygens_on_Hf": 0.42}, "Sn": {"effective_coordination_number": 5.18, "oxygen_bond_angstrom": 2.049, "share_of_its_oxygens_on_Si": 0.09, "share_of_its_oxygens_on_Hf": 0.64}}, "Si_O_Si_bridges": 42, "oxygens_on_one_Si": 12, "O_O_bonds": 0}, "structure_from_the_learned_potentials": {"cell_angstrom": [10.5, 10.5, 30.0], "elements": "O O O O O Si Si O Si Si Si Si O O O O O O Si O O O Si O Si Si O Si Si O O O O O O Si O O O O Si O O O O Si Si Si O O O Si Si Si O O O O O O O Si O O O Si O O Si Si O O Hf Hf O Hf Hf O Hf O O O O O Hf O O O O Hf O O Hf Hf Hf Hf Hf O Hf O O Hf Hf O O O O O O O O Hf O O Hf O Hf O O O O O Hf O O Hf O O O O O Hf O O O O Hf O Hf O O O Hf O La O Sn La O O O La O O O O O La La Sn La O O O O", "tags": "111000101010110100111100010011000101110011101011010100111101110001110000212121122211121111122121111122212111222222222221211111122122211121121222111111111111111111111", "positions_angstrom": [[7.274, 0.726, 9.775], [7.32, 9.549, 18.826], [8.007, 1.891, 14.129], [3.056, 2.138, 5.561], [9.836, 2.84, 7.854], [6.588, 8.017, 8.811], [2.308, 5.673, 12.96], [6.633, 6.939, 7.606], [2.75, 8.221, 9.622], [5.746, 5.693, 7.118], [9.063, 5.751, 12.41], [9.728, 3.36, 6.3], [9.448, 10.145, 10.776], [3.812, 3.994, 18.679], [7.892, 8.933, 8.656], [1.377, 0.125, 12.025], [4.562, 0.267, 6.728], [6.863, 2.815, 7.794], [6.697, 7.439, 11.883], [4.1, 2.136, 13.774], [9.686, 6.94, 13.328], [6.51, 7.368, 10.27], [1.737, 2.535, 6.395], [1.404, 1.349, 7.471], [3.181, 6.99, 6.974], [0.717, 6.181, 10.316], [0.522, 5.616, 8.803], [4.098, 9.515, 7.595], [8.665, 2.653, 12.854], [4.168, 9.528, 13.326], [2.936, 9.624, 8.747], [5.341, 8.984, 8.484], [10.031, 4.957, 6.425], [9.958, 1.765, 12.416], [1.696, 6.51, 6.573], [0.079, 0.722, 11.319], [3.626, 8.544, 10.953], [1.725, 5.471, 11.426], [3.284, 7.019, 8.609], [5.412, 4.876, 8.48], [6.618, 1.697, 10.884], [0.543, 1.605, 9.986], [9.741, 5.955, 10.953], [1.871, 3.975, 7.163], [7.482, 6.086, 12.356], [6.883, 3.196, 6.199], [4.309, 3.63, 14.351], [4.576, 3.697, 17.192], [3.531, 8.483, 6.472], [7.522, 1.604, 18.744], [0.426, 2.668, 5.439], [3.948, 8.154, 12.517], [5.512, 3.273, 8.594], [0.095, 1.511, 8.426], [1.275, 7.719, 10.109], [7.296, 8.787, 12.462], [5.812, 4.194, 14.524], [2.772, 7.226, 13.09], [6.562, 4.777, 6.07], [5.856, 0.816, 11.97], [7.686, 2.702, 11.554], [8.497, 10.23, 9.437], [9.449, 0.382, 8.329], [4.343, 6.039, 6.394], [8.344, 2.953, 5.591], [0.167, 6.86, 14.629], [5.508, 2.654, 10.097], [5.241, 7.192, 12.571], [0.892, 5.282, 7.265], [4.426, 1.811, 6.352], [4.299, 2.592, 7.775], [5.72, 2.302, 5.504], [7.348, 1.813, 24.131], [0.358, 2.79, 20.423], [2.095, 0.67, 24.55], [0.191, 8.001, 20.421], [3.847, 1.82, 24.131], [7.249, 4.392, 19.302], [9.121, 0.234, 19.103], [2.092, 5.923, 24.558], [0.344, 3.073, 22.552], [9.095, 8.363, 24.5], [0.24, 6.6, 18.917], [5.498, 2.385, 17.343], [3.81, 2.734, 20.443], [5.599, 0.67, 24.554], [6.976, 6.972, 18.484], [3.684, 1.272, 18.886], [0.072, 2.677, 15.892], [7.345, 2.781, 20.475], [9.235, 4.222, 20.871], [0.342, 5.599, 22.744], [3.842, 7.073, 24.128], [1.954, 0.232, 19.108], [9.095, 9.731, 23.022], [5.532, 5.528, 19.24], [7.223, 8.225, 20.424], [5.577, 9.468, 20.942], [9.073, 5.353, 19.188], [2.317, 9.535, 20.721], [9.092, 5.921, 24.561], [0.344, 1.816, 24.131], [5.596, 9.734, 23.025], [5.621, 1.722, 20.431], [5.594, 5.926, 24.558], [5.002, 7.538, 16.08], [3.757, 6.663, 18.84], [2.043, 1.702, 20.715], [7.347, 0.348, 22.733], [5.594, 3.112, 24.505], [9.096, 3.108, 24.514], [2.094, 9.737, 23.022], [2.091, 8.364, 24.494], [0.344, 8.325, 22.541], [7.345, 7.07, 24.13], [0.344, 0.352, 22.736], [9.094, 4.48, 23.039], [7.354, 3.071, 22.552], [5.591, 8.366, 24.5], [9.003, 9.468, 20.864], [3.845, 8.325, 22.542], [0.367, 4.123, 18.824], [2.017, 5.555, 19.219], [2.044, 7.045, 20.62], [0.362, 1.434, 18.803], [5.572, 0.624, 18.565], [5.599, 6.946, 20.688], [7.349, 8.32, 22.544], [3.844, 5.598, 22.745], [4.585, 9.157, 18.555], [3.848, 0.351, 22.738], [5.595, 4.486, 23.036], [2.096, 3.111, 24.506], [2.135, 4.234, 20.812], [5.577, 4.985, 17.193], [5.349, 4.237, 20.886], [0.343, 7.072, 24.128], [9.133, 0.382, 16.984], [3.941, 8.189, 20.384], [9.093, 0.665, 24.552], [8.859, 6.944, 20.5], [7.346, 5.597, 22.744], [2.092, 4.484, 23.034], [3.846, 3.073, 22.549], [6.512, 10.115, 14.093], [6.049, 10.489, 16.613], [0.252, 4.485, 16.606], [7.025, 5.96, 15.48], [9.776, 6.063, 15.724], [0.249, 9.382, 18.999], [0.865, 8.198, 15.172], [3.518, 0.94, 12.009], [1.212, 5.633, 14.16], [9.118, 1.68, 20.642], [9.13, 4.242, 13.062], [7.491, 8.251, 15.57], [1.864, 5.581, 17.095], [2.874, 7.839, 16.64], [0.472, 0.332, 15.802], [6.347, 8.558, 17.207], [7.891, 2.355, 16.511], [8.774, 4.47, 17.285], [3.433, 4.589, 13.306], [2.113, 10.096, 17.143], [3.628, 3.663, 15.879]]}, "structure_after_r2SCAN": {"cell_angstrom": [10.5, 10.5, 30.0], "elements": "O O O O O Si Si O Si Si Si Si O O O O O O Si O O O Si O Si Si O Si Si O O O O O O Si O O O O Si O O O O Si Si Si O O O Si Si Si O O O O O O O Si O O O Si O O Si Si O O Hf Hf O Hf Hf O Hf O O O O O Hf O O O O Hf O O Hf Hf Hf Hf Hf O Hf O O Hf Hf O O O O O O O O Hf O O Hf O Hf O O O O O Hf O O Hf O O O O O Hf O O O O Hf O Hf O O O Hf O La O Sn La O O O La O O O O O La La Sn La O O O O", "tags": "111000101010110100111100010011000101110011101011010100111101110001110000212121122211121111122121111122212111222222222221211111122122211121121222111111111111111111111", "positions_angstrom": [[7.143, 0.693, 9.67], [6.56, 9.738, 18.461], [7.865, 1.984, 13.915], [3.056, 2.138, 5.561], [9.836, 2.84, 7.854], [6.588, 8.017, 8.811], [2.034, 5.868, 12.933], [6.633, 6.939, 7.606], [2.67, 8.21, 9.581], [5.746, 5.693, 7.118], [8.904, 5.793, 12.16], [9.728, 3.36, 6.3], [9.318, 10.235, 10.788], [2.965, 4.168, 18.314], [7.892, 8.933, 8.656], [1.301, -0.01, 11.917], [4.562, 0.267, 6.728], [6.863, 2.815, 7.794], [6.557, 7.446, 11.849], [3.559, 2.225, 13.398], [9.628, 7.085, 12.827], [6.407, 7.331, 10.242], [1.737, 2.535, 6.395], [1.404, 1.349, 7.471], [3.181, 6.99, 6.974], [0.499, 6.324, 10.238], [0.522, 5.616, 8.803], [4.098, 9.515, 7.595], [8.663, 2.699, 12.705], [4.106, 9.61, 13.176], [2.936, 9.624, 8.747], [5.341, 8.984, 8.484], [10.031, 4.957, 6.425], [9.989, 1.757, 12.458], [1.696, 6.51, 6.573], [0.033, 0.713, 11.305], [3.531, 8.45, 10.922], [1.437, 5.69, 11.417], [3.284, 7.019, 8.609], [5.412, 4.876, 8.48], [6.588, 1.7, 10.81], [0.536, 1.609, 9.988], [9.446, 6.022, 10.64], [1.871, 3.975, 7.163], [7.315, 6.073, 12.342], [6.883, 3.196, 6.199], [3.834, 3.629, 14.116], [3.786, 3.863, 16.882], [3.531, 8.483, 6.472], [6.731, 1.801, 18.377], [0.426, 2.668, 5.439], [3.835, 8.188, 12.512], [5.512, 3.273, 8.594], [0.095, 1.511, 8.426], [1.127, 7.829, 9.948], [7.158, 8.81, 12.357], [5.388, 3.957, 14.476], [2.601, 7.383, 13.141], [6.562, 4.777, 6.07], [5.78, 0.91, 11.92], [7.788, 2.634, 11.334], [8.437, 10.264, 9.408], [9.449, 0.382, 8.329], [4.343, 6.039, 6.394], [8.344, 2.953, 5.591], [-0.241, 7.062, 14.315], [5.472, 2.685, 10.09], [5.118, 7.19, 12.604], [0.892, 5.282, 7.265], [4.426, 1.811, 6.352], [4.299, 2.592, 7.775], [5.72, 2.302, 5.504], [6.511, 2.081, 23.737], [-0.468, 3.053, 20.027], [1.258, 0.937, 24.156], [-0.623, 8.256, 20.042], [3.01, 2.088, 23.736], [6.43, 4.555, 18.881], [8.334, 0.473, 18.688], [1.255, 6.191, 24.164], [-0.492, 3.341, 22.158], [8.258, 8.631, 24.106], [-0.612, 6.845, 18.564], [4.705, 2.56, 17.077], [2.995, 2.942, 20.075], [4.763, 0.937, 24.16], [6.276, 7.118, 18.166], [2.905, 1.432, 18.588], [-0.592, 2.997, 15.576], [6.567, 2.996, 20.099], [8.386, 4.476, 20.476], [-0.495, 5.866, 22.35], [3.006, 7.341, 23.734], [1.124, 0.482, 18.745], [8.258, 9.998, 22.627], [4.731, 5.749, 18.887], [6.433, 8.454, 20.074], [4.758, 9.743, 20.522], [8.182, 5.657, 18.811], [1.497, 9.773, 20.34], [8.256, 6.189, 24.167], [-0.493, 2.084, 23.737], [4.759, 10.002, 22.631], [4.828, 1.972, 20.071], [4.758, 6.193, 24.163], [4.404, 7.668, 15.735], [2.962, 6.871, 18.51], [1.203, 1.953, 20.333], [6.51, 0.616, 22.339], [4.757, 3.379, 24.111], [8.259, 3.376, 24.119], [1.257, 10.005, 22.628], [1.255, 8.632, 24.1], [-0.493, 8.592, 22.147], [6.508, 7.338, 23.736], [-0.493, 0.619, 22.341], [8.258, 4.748, 22.644], [6.517, 3.339, 22.158], [4.754, 8.633, 24.106], [8.191, 9.722, 20.476], [3.009, 8.593, 22.148], [-0.496, 4.384, 18.422], [1.187, 5.813, 18.866], [1.223, 7.302, 20.242], [-0.451, 1.691, 18.394], [4.787, 0.807, 18.248], [4.8, 7.199, 20.311], [6.513, 8.588, 22.15], [3.007, 5.865, 22.351], [3.839, 9.313, 18.144], [3.011, 0.619, 22.344], [4.758, 4.753, 22.642], [1.26, 3.378, 24.111], [1.284, 4.478, 20.432], [4.746, 5.177, 16.854], [4.51, 4.493, 20.501], [-0.494, 7.34, 23.733], [8.327, 0.635, 16.565], [3.135, 8.423, 20.007], [8.257, 0.932, 24.157], [8.05, 7.183, 20.19], [6.51, 5.865, 22.35], [1.255, 4.752, 22.64], [3.01, 3.341, 22.154], [6.393, 10.242, 13.973], [5.351, 10.673, 16.271], [-0.513, 4.786, 16.293], [6.327, 6.15, 15.177], [9.152, 6.284, 15.201], [-0.554, 9.623, 18.611], [0.321, 8.441, 14.874], [3.396, 0.875, 11.7], [0.919, 5.855, 14.102], [8.328, 1.912, 20.26], [9.116, 4.29, 12.776], [6.946, 8.385, 15.395], [1.104, 5.865, 16.789], [2.248, 8.12, 16.297], [-0.244, 0.713, 15.445], [5.641, 8.75, 16.888], [7.046, 2.657, 16.17], [7.948, 4.837, 16.819], [3.191, 4.791, 13.14], [1.376, 10.361, 16.81], [2.934, 3.719, 15.517]]}, "run_times": ["melt and quench of 2 cells with the learned potential PET-MAD, 64 runs (165 atoms): 2,073 to 5,273 s each on 4 vCPUs (AMD EPYC, Intel Xeon).", "r²SCAN relaxation, 128 runs (165 atoms): 131 to 2,076 s each on 16 vCPUs (AMD EPYC, Intel Xeon).", "HSE06 single point, 4 runs (165 atoms): 405 to 463 s each on 16 vCPUs (AMD EPYC)."]}